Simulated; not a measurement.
{"formula": "ZnAm6Si2S14", "space_group": "P3", "property": "electric field gradients and quadrupole couplings", "method": {"name": "r²SCAN", "program": "dft", "known_error": "In our tests on 74 crystals, none a known magnet or with a U, 83 quadrupole couplings lay typically 10% from the measured ones, but small ones can be far off, and in four salts with nearly degenerate d orbitals Fe's Mössbauer splittings were mostly 1.6 to 3 times too large."}, "notes": ["The gradients are for atoms at rest. Vzz is the tensor's principal value of largest size. A coupling is the size of eQVzz/h, for the isotope's tabulated quadrupole moment Q (Stone, IAEA, INDC(NDS)-0833, 2021). A site's number counts its element's sites in the structure's order.", "Spin–orbit coupling is left out, which can move the gradients at and beside Am. In our tests it moved some heavy elements' by next to nothing, and Bi's in Bi₂Se₃ by over half.", "The gradients are those of the magnetic state, whose order, uneven filling of the orbitals or slight distortion can give a site a gradient or an asymmetry that the structure's symmetry forbids. Where it makes a site's atoms differ, the largest is given. An NQR line leaves out the hyperfine field of that order, which would split it.", "The remaining notes are on the crystal's structure and ground state.", "Nearly all the compounds of Am from which the hull is built are copies of like elements' compounds, so a missing competing phase is likelier than usual.", "A partly filled 5f shell has several states in r²SCAN, and a calculation can end in one that is up to 0.1 eV per atom above the lowest, with another gap and another ranking of the magnetic orders. In our tests against measurement, r²SCAN bound trivalent americium too weakly, by about 0.8 eV for each Am atom, and tetravalent by 0.4. So it can make americium divalent where it really isn't.", "The ground state's moments on americium are the spins alone, without the orbital moments that spin–orbit coupling brings. In trivalent americium, the usual kind, the orbital moment cancels the spin, so americium may really have no moment.", "r²SCAN puts the filled 5f levels of americium too high and the empty ones too low, which can close a gap, and then makes its magnetic order unreliable.", "r²SCAN can give a metal moments that are too large, or that the real one lacks, and can choose the wrong order."], "caution": "Some of these results are doubtful; see the notes after them.", "values": {"sites": {"Zn": {"Vzz_1e21_V_per_m2": 0.12, "asymmetry": 0.0, "Vzz_axis": "along c", "isotope": "67Zn", "quadrupole_coupling_size_MHz": 0.345, "highest_NQR_line_MHz": 0.103}, "Am1": {"Vzz_1e21_V_per_m2": null}, "Am2": {"Vzz_1e21_V_per_m2": null}, "Si1": {"Vzz_1e21_V_per_m2": -1.37, "asymmetry": 0.0}, "Si2": {"Vzz_1e21_V_per_m2": -1.28, "asymmetry": 0.0}, "S1": {"Vzz_1e21_V_per_m2": 9.14, "asymmetry": 0.0, "isotope": "33S", "quadrupole_coupling_size_MHz": 15.3, "highest_NQR_line_MHz": 7.67}, "S2": {"Vzz_1e21_V_per_m2": 9.04, "asymmetry": 0.0, "isotope": "33S", "quadrupole_coupling_size_MHz": 15.2, "highest_NQR_line_MHz": 7.58}, "S3": {"Vzz_1e21_V_per_m2": 4.27, "asymmetry": 0.18, "isotope": "33S", "quadrupole_coupling_size_MHz": 7.16, "highest_NQR_line_MHz": 3.6}, "S4": {"Vzz_1e21_V_per_m2": 8.81, "asymmetry": 0.16, "isotope": "33S", "quadrupole_coupling_size_MHz": 14.8, "highest_NQR_line_MHz": 7.42}, "S5": {"Vzz_1e21_V_per_m2": 3.7, "asymmetry": 0.25, "isotope": "33S", "quadrupole_coupling_size_MHz": 6.21, "highest_NQR_line_MHz": 3.14}, "S6": {"Vzz_1e21_V_per_m2": 8.89, "asymmetry": 0.21, "isotope": "33S", "quadrupole_coupling_size_MHz": 14.9, "highest_NQR_line_MHz": 7.51}}}, "structure": {"cell": {"a": 10.059, "c": 5.705}, "sites": [["Zn", "1a", 0, 0, 0.0134], ["Am", "3d", 0.1213, 0.3543, 0.2633], ["Am", "3d", 0.3551, 0.2311, 0.7619], ["Si", "1b", "1/3", "2/3", 0.68], ["Si", "1c", "2/3", "1/3", 0.1759], ["S", "1b", "1/3", "2/3", 0.0453], ["S", "1c", "2/3", "1/3", 0.5411], ["S", "3d", 0.0853, 0.2441, 0.7867], ["S", "3d", 0.1111, 0.5891, 0.5344], ["S", "3d", 0.2454, 0.1619, 0.267], ["S", "3d", 0.5242, 0.1108, 0.0304]], "relaxed_in": "r²SCAN", "starting_structure": "a guess, made by putting other elements into another crystal's structure, with its cell estimated from like compounds, by learned potentials and a fit to DFT's volumes"}, "ground_state": {"method": "r²SCAN", "program": "dft", "energy_above_hull_meV_per_atom": 15, "magnetic_order": "ferromagnetic"}, "notes_on_the_results": {"notes": ["In 10²¹ V/m², Vzz comes out as −17.6 (asymmetry 0.42) at Am1 and −14.2 (asymmetry 0.92) at Am2. That isn't given as a value, since the f shell may be partly filled, and this calculation can't be relied on for which of its orbitals are filled.", "At Si1, Si2, S1, S2, S3, S4, S5 and S6, a coarser mesh of k-points may change the gradient by up to a quarter, or by 0.04 × 10²¹ V/m² where it is small.", "Where the asymmetry is near 1, Vzz's sign and axis say little.", "The remaining notes are on the crystal's structure and ground state.", "Spin–orbit coupling takes the ground state's density of states at the Fermi level from 0.43 to 0.69 per eV per atom. So large a change may come from a sharp peak, and is then unreliable."]}, "run_times": {"this_property": ["r²SCAN single point with electric field gradients, 2 runs (23 atoms, spin-polarised): 4.2 min (225 k-points) and 8.6 min (486 k-points) on 16 vCPUs (Intel Xeon)."]}}